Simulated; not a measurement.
{"formula": "La2Y3Co", "space_group": "P-1", "property": "Bader charges", "method": {"name": "r²SCAN, with Bader's analysis of the density", "program": "our DFT code", "known_error": "In our tests on over 100 crystals, our DFT code's and VASP's mean charges of an element differed by 0.01 e in the median, and by about 0.3 e at most, in perchlorates, where our DFT code's match a calculation with all the electrons."}, "notes": ["Sites are numbered by element in the order of the structure's list, and are given only where an element's atoms differ by 0.05 e or more.", "A Bader charge is not an oxidation state: in a salt it's usually smaller, and in an alloy it also counts how the atoms share the space.", "Our own script averages the atoms' charges, and gives any maximum of the density on a bond between two like atoms of a non-metal or metalloid to those atoms.", "Electrons between the atoms, as in an electride, count as an atom's unless the density has a maximum there.", "The remaining notes are on the crystal's structure and ground state.", "r²SCAN puts the magnetic metals Cr, Fe and Co too low in energy beside many of their compounds, so one that has been made can seem unstable, most of all where that element is among its competing phases.", "r²SCAN can give a metal moments that are too large, or that the real one lacks, and can choose the wrong order."], "values": {"mean_charges_e": {"La": 0.25, "Y": 0.68, "Co": -2.55}, "charges_of_unlike_sites_e": {"La1": 0.07, "La2": 0.43, "Y1": 0.69, "Y2": 0.63, "Y3": 0.73}, "mean_basin_volumes_Å3": {"La": 36.7, "Y": 26.1, "Co": 32.9}}, "structure": {"cell": {"a": 6.737, "b": 6.848, "c": 8.605, "alpha": 80.25, "beta": 71.53, "gamma": 81.68}, "sites": [["La", "2i", 0.1259, 0.1724, 0.0858], ["La", "2i", 0.2826, 0.6668, 0.1514], ["Y", "2i", 0.0969, 0.22, 0.4809], ["Y", "2i", 0.3115, 0.4838, 0.6797], ["Y", "2i", 0.4019, 0.9419, 0.715], ["Co", "2i", 0.3247, 0.8103, 0.4397]], "relaxed_in": "r²SCAN", "starting_structure": "a calculated one from the Alexandria database"}, "ground_state": {"method": "r²SCAN", "program": "our DFT code", "energy_above_hull_meV_per_atom": 77, "magnetic_order": "antiferromagnetic"}, "run_times": {"this_property": ["Our DFT code, r²SCAN single point with Bader charges (24 atoms, 144 k-points, spin-polarised): 21 min on 32 vCPUs (Intel Xeon)."]}}